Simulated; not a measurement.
{"formula": "AgCuS", "space_group": "Cmcm", "property": "Seebeck coefficient against doping and temperature", "of": {"carriers": "electrons"}, "method": {"name": "Boltzmann equation at a constant relaxation time, on HSE06's bands with spin–orbit coupling, as our own script fitted them to its levels and r²SCAN's", "program": "The DFT code and BoltzTraP2 26.3.1", "known_error": "In our tests on 16 doped crystals with gaps under 1 eV in r²SCAN, it missed 66 measured coefficients by 20 μV/K in the median, and nine in ten by under 70. Our checks add no k-points between the lines that a note describes, so a value can occasionally be off by several times what they show, above all where many bands cross near an edge, as in a supercell."}, "notes": ["Each mass is that of one parabolic band with as many electrons and the same conductivity or Seebeck coefficient. Those are of the electrons alone, and count the undoped crystal's own among them.", "The values without an axis are for grains of all orientations side by side.", "While one sign of carrier conducts, the coefficient depends on how the relaxation time changes with energy, and not on its length. The second set of values has scattering in proportion to the density of states, which in doped crystals missed measurements by more, nearly always falling short, and sometimes had the wrong sign.", "Doping only moves the Fermi level in the static crystal's bands, which is crude at 10²¹ per cm³. Phonon drag and polarons are left out, and whether the crystal can be so doped or so heated isn't calculated.", "The remaining notes are on the crystal's structure and ground state.", "r²SCAN puts Cu's and Ag's filled d levels too high, so such a compound's gap is typically 0.6 to 1.1 eV too narrow, and can close."], "caution": "Some of these results are doubtful; see the notes after them.", "structure": {"cell": {"a": 3.93, "b": 6.767, "c": 8.273}, "sites": [["Ag", "4a", 0, 0, 0], ["Cu", "4c", 0, 0.4708, 0.25], ["S", "4c", 0, 0.8072, 0.25]], "relaxed_in": "r²SCAN", "starting_structure": "a measured one from the Crystallography Open Database"}, "values": {"net_doping_per_cm3": [1e+18, 1e+19, 1e+20, 1e+21], "seebeck_coefficient_microvolt_per_K": {"300 K": [-458, -263, -114, -53], "600 K": [-595, -400, -230, -94], "900 K": [-656, -481, -293, -124]}, "seebeck_coefficient_with_scattering_by_density_of_states_microvolt_per_K": {"300 K": [-426, -230, -46, -50], "600 K": [-497, -300, -115, -72], "900 K": [-540, -367, -183, -91]}, "seebeck_coefficient_by_axis_microvolt_per_K": {"a": {"300 K": [-460, -266, -153, -58], "600 K": [-651, -456, -283, -100], "900 K": [-679, -522, -327, -128]}, "b": {"300 K": [null, null, null, null], "600 K": [null, null, null, -86], "900 K": [null, null, null, -116]}, "c": {"300 K": [-450, -255, null, -51], "600 K": [-572, -376, -206, -91], "900 K": [-651, -460, -275, -123]}}, "conductivity_over_relaxation_time_1e18_per_ohm_m_s": {"300 K": [0.047, 0.48, 5.3, 58], "600 K": [0.052, 0.53, 5.5, 58], "900 K": [0.057, 0.55, 5.6, 57]}, "conductivity_over_relaxation_time_by_axis_1e18_per_ohm_m_s": {"a": {"300 K": [0.029, 0.29, 3.4, 77], "600 K": [0.041, 0.42, 5.0, 75], "900 K": [0.058, 0.56, 6.0, 73]}, "b": {"300 K": [null, null, null, null], "600 K": [null, null, null, 41], "900 K": [null, null, null, 40]}, "c": {"300 K": [0.069, 0.69, null, 56], "600 K": [0.068, 0.68, 6.7, 57], "900 K": [0.065, 0.64, 6.3, 57]}}, "undoped_seebeck_coefficient_microvolt_per_K": {"600 K": null, "900 K": null}, "undoped_seebeck_coefficient_with_scattering_by_density_of_states_microvolt_per_K": {"600 K": null, "900 K": null}, "undoped_seebeck_coefficient_by_axis_microvolt_per_K": {"a": {"600 K": 371, "900 K": 95}, "b": {"600 K": null, "900 K": null}, "c": {"600 K": -783, "900 K": -615}}, "undoped_conductivity_over_relaxation_time_1e18_per_ohm_m_s": {"600 K": 0.00022, "900 K": 0.013}, "undoped_conductivity_over_relaxation_time_by_axis_1e18_per_ohm_m_s": {"a": {"600 K": 0.00029, "900 K": 0.018}, "b": {"600 K": null, "900 K": 0.011}, "c": {"600 K": 0.00018, "900 K": 0.0098}}, "undoped_carriers_of_each_sign_per_cm3": {"600 K": 2200000000000000.0, "900 K": 1.3e+17}, "fermi_level_above_the_conduction_band_bottom_eV": {"300 K": [-0.07, -0.01, 0.1, 0.3], "600 K": [-0.2, -0.08, 0.06, 0.29], "900 K": [-0.36, -0.19, 0.01, 0.28]}, "conductivity_mass_in_electron_masses": {"300 K": [0.6, 0.59, 0.53, 0.48], "600 K": [0.54, 0.53, 0.51, 0.49], "900 K": [0.51, 0.51, 0.5, 0.5]}, "seebeck_mass_in_electron_masses": {"300 K": [0.76, 0.75, 0.91, 1.8], "600 K": [1.1, 1.1, 1.3, 1.7], "900 K": [1.4, 1.4, 1.5, 1.6]}, "highest_power_factor_over_relaxation_time_1e10_W_per_m_K2_s": {"300 K": 24, "600 K": 57, "900 K": 90}, "doping_at_that_power_factor_per_cm3": {"300 K": 5e+20, "600 K": 6e+20, "900 K": 7e+20}, "seebeck_coefficient_at_that_power_factor_microvolt_per_K": {"300 K": -92, "600 K": -130, "900 K": -149}, "with_a_coefficient_of_at_least_100_microvolt_per_K": {"highest_power_factor_over_relaxation_time_1e10_W_per_m_K2_s": {"300 K": 23}, "doping_at_that_power_factor_per_cm3": {"300 K": 4e+20}, "seebeck_coefficient_at_that_power_factor_microvolt_per_K": {"300 K": -101}}, "gap_of_these_bands_eV": 1.04}, "ground_state": {"method": "r²SCAN", "program": "dft", "energy_above_hull_meV_per_atom": 17, "magnetic_order": "none"}, "notes_on_the_results": {"notes": ["The bands are r²SCAN's, corrected by a fit to HSE06's own levels at 80 k-points. Near the edges the fit misses a point that is left out of it by about 9 meV, on average.", "The bands have a gap of 1.04 eV.", "Within 0.3 eV of their bottom, the conduction bands have minima at Γ (one valley), at a point near k = (0.63, 0, 0) (2 valleys, 0.15 eV higher) and at a point near k = (0.5, 0.5, 0.19) (4 valleys, 0.18 eV higher). Here k is in the reciprocal axes of the conventional cell. Valleys with a barrier of under 15 meV between them count as one. Where two bands cross, the interpolation can make the crossing look like a valley.", "The sums count the calculated bands' states within 1.2 eV of the band edges, with BoltzTraP2's limit on the Fermi function's argument (fd._FD_XMAX) set to 60. For the second set, our script finds the mean squared velocity at each energy in bins of 0.005 meV, on up to eight randomly shifted k-meshes.", "BoltzTraP2 interpolated the bands from 875 k-points that symmetry leaves distinct, and misses further points near the edges by about 1 meV. The crystal's lattice planes lie up to 8.3 Å apart, so each k-point near a band edge was put on a line of 12 across the zone, at right angles to those planes. As a check, the sums were repeated with lines of half as many, and with a Fourier series that is smoother from one line to the next, each time with other random shifts. That changes the given tables of Seebeck coefficients and conductivities by 5% or less, with a coefficient's size taken as at least 86 μV/K and at most 500. Any that it changes by over 5%, or doesn't give, is null, as is an axis's coefficient wherever its conductivity is. So is any mass or power factor that rests on one, or itself changes by over 10%, or whose best doping isn't settled.", "The undoped crystal's own electrons and holes change the coefficient by 10 μV/K or more up to 10¹⁸ per cm³ at 900 K, and the second set's often at heavier doping and lower temperature too. Those values hang on the gap, and on giving electrons and holes the same relaxation time.", "The undoped values hang on the gap, and the coefficient above all on the assumption that electrons and holes have the same relaxation time. At 600 K they hold only for a perfect crystal, since a real one's defects can outnumber so few carriers. At 300 K so few carriers cross the gap that they aren't given.", "The highest power factor is sought among the dopings of 10¹⁷ to 10²¹ per cm³ that give the coefficient the carriers' own sign, and leave the Fermi level within 0.5 eV of the gap. At 300 K its coefficient is under 100 μV/K in size, so the carriers' own conduction of heat would leave a poor thermoelectric.", "The remaining notes are on the crystal's structure and ground state.", "The crystal's relaxation began in space group Cmc2_1 with 6 atoms in the primitive cell, and ended within 0.03 Å of the higher symmetry of space group Cmcm."]}, "run_times": {"this_property": ["r²SCAN+SOC single point with band energies, 5 runs (6 atoms, 192 k-points): from 16 s (bands at 78 k-points) to 20 s (bands at 127 k-points) on 16 vCPUs (AMD EPYC), summing to 91 s.", "r²SCAN+SOC single point with band energies, 2 runs (6 atoms, 192 k-points): 22 s (bands at 4 k-points) and 26 s (bands at 12 k-points) on 4 vCPUs (AMD EPYC).", "Gaussian-process model of a hybrid's correction to the bands, 4 runs: 1 to 2 s each on 4 vCPUs (AMD EPYC), summing to 7 s.", "HSE06+SOC single point with band energies, 3 runs (6 atoms, 30 k-points, light settings): from 51 s (bands at 20 k-points) to 70 s (bands at 28 k-points) on 16 vCPUs (AMD EPYC), summing to 2.9 min.", "r²SCAN+SOC single point with band energies, 3 runs (6 atoms, 192 k-points): from 57 s (bands at 165 k-points) to 1.7 min (bands at 166 k-points) on 16 vCPUs (Intel Xeon), summing to 3.8 min.", "BoltzTraP2, band interpolation and Boltzmann transport, 3 runs (6 atoms, 6 bands): from 17 s to 22 s (both of those: 875 irreducible k-points) on 4 vCPUs (Intel Xeon), summing to 59 s.", "BoltzTraP2, band interpolation and search for valleys (6 atoms, 6 bands, 385 irreducible k-points): 6 s on 4 vCPUs (Intel Xeon).", "Together these used 2.3 vCPU-hours."]}}